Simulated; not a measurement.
{"series": "on bare Si(100), with buckled dimers (p(2×2)): SiL₄ dissociates at its bond to L", "what_changes": "the ligand L", "about": "These values are gathered from the members' own records, and the series may have further members that aren't given here. A pair of members is compared in the methods that have both. The methods disagree on it if two put it in opposite orders, each by more than any stated margin, and it's otherwise too close to tell if one is within that margin. Signs are counted likewise. A percentage is null where the mean size is within the margin. Agreement between methods doesn't show that they're right.", "quantities": [{"quantity": "the barrier from the lowest earlier minimum on the surface to the saddle, in eV", "methods_and_checks": ["Plane-wave PAW DFT on slabs in VASP 6.6.1, with no zero-point terms. A learned potential proposed the structures, r²SCAN+rVV10 converged them, and any other method is a single point on those. This sort of step missed our check against measurements. Against 2 measured activation energies of water's and methanol's sticking on Si(001), with zero-point terms added, r²SCAN+rVV10 was off by 0.45 eV on average (123% of their mean size), and too low in each. On the same structures the error was 0.27 eV (74%) in HSE06-D3(BJ), 0.33 eV (92%) in rev-vdW-DF2, 0.15 eV (40%) in RPBE. An apparent activation energy of sticking is only a rough measure of the saddle's energy from the gas. No precursor was checked. These checks, and any counts of repeated searches, are from calculations in our DFT code, another code. On our DFT code's structures for 81 cases, VASP's barriers and energies differed from that code's by a mean 0.016 eV in r²SCAN+rVV10 (1.4% of their mean size), by 0.009 eV or less in HSE06-D3(BJ) and RPBE (under 1%), and by 0.031 eV in rev-vdW-DF2 (3%). In the 38 quickest of 64 cases that were repeated whole, r²SCAN+rVV10's values differed by a median 0.013 eV (1%). But three of those searches ended with another path or site, and had values up to fourfold, or 1.5 eV, apart. RPBE has no dispersion term, so can put a state that dispersion binds, as it does a large adsorbed molecule, far too high. The methods' agreement is therefore also counted without it."], "members": [{"member": "Cl", "r²SCAN+rVV10": 0.25, "HSE06-D3(BJ)": 0.23, "rev-vdW-DF2": 0.11, "RPBE": 0.49}, {"member": "H", "r²SCAN+rVV10": 0.25, "HSE06-D3(BJ)": 0.32, "rev-vdW-DF2": 0.33, "RPBE": 0.13}, {"member": "OEt", "r²SCAN+rVV10": 0.45, "HSE06-D3(BJ)": 0.48, "rev-vdW-DF2": 0.35, "RPBE": 0.1}], "agreement": {"margin": 0.03, "all methods but RPBE": {"on_each_member's_sign": {"agree": 3, "disagree": 0}, "on_each_pair's_order": {"agree": 1, "disagree": 0, "too_close_to_tell": 2}}, "all methods": {"on_each_member's_sign": {"agree": 3, "disagree": 0}, "on_each_pair's_order": {"agree": 0, "disagree": 2, "too_close_to_tell": 1}}, "HSE06-D3(BJ) against r²SCAN+rVV10": {"on_each_member's_sign": {"agree": 3, "disagree": 0}, "on_each_pair's_order": {"agree": 2, "disagree": 0, "too_close_to_tell": 1}, "mean_difference": 0.0267, "mean_absolute_difference_as_percent_of_the_mean_size": 12.6, "mean_absolute_difference_in_changes_between_members_as_percent_of_their_mean_size": 45.0}, "rev-vdW-DF2 against r²SCAN+rVV10": {"on_each_member's_sign": {"agree": 3, "disagree": 0}, "on_each_pair's_order": {"agree": 1, "disagree": 0, "too_close_to_tell": 2}, "mean_difference": -0.0533, "mean_absolute_difference_as_percent_of_the_mean_size": 33.7, "mean_absolute_difference_in_changes_between_members_as_percent_of_their_mean_size": 110.0}, "RPBE against r²SCAN+rVV10": {"on_each_member's_sign": {"agree": 3, "disagree": 0}, "on_each_pair's_order": {"agree": 0, "disagree": 1, "too_close_to_tell": 2}, "mean_difference": -0.0767, "mean_absolute_difference_as_percent_of_the_mean_size": 74.7, "mean_absolute_difference_in_changes_between_members_as_percent_of_their_mean_size": 295.0}}}, {"quantity": "the largest rise on the whole way from the reactants to the products, any desorption included, in eV", "methods_and_checks": ["Plane-wave PAW DFT on slabs in VASP 6.6.1, with no zero-point terms. A learned potential proposed the structures, r²SCAN+rVV10 converged them, and any other method is a single point on those. This sort of step missed our check against measurements. Against 2 measured activation energies of water's and methanol's sticking on Si(001), with zero-point terms added, r²SCAN+rVV10 was off by 0.45 eV on average (123% of their mean size), and too low in each. On the same structures the error was 0.27 eV (74%) in HSE06-D3(BJ), 0.33 eV (92%) in rev-vdW-DF2, 0.15 eV (40%) in RPBE. An apparent activation energy of sticking is only a rough measure of the saddle's energy from the gas. No precursor was checked. These checks, and any counts of repeated searches, are from calculations in our DFT code, another code. On our DFT code's structures for 81 cases, VASP's barriers and energies differed from that code's by a mean 0.016 eV in r²SCAN+rVV10 (1.4% of their mean size), by 0.009 eV or less in HSE06-D3(BJ) and RPBE (under 1%), and by 0.031 eV in rev-vdW-DF2 (3%). In the 38 quickest of 64 cases that were repeated whole, r²SCAN+rVV10's values differed by a median 0.013 eV (1%). But three of those searches ended with another path or site, and had values up to fourfold, or 1.5 eV, apart. RPBE has no dispersion term, so can put a state that dispersion binds, as it does a large adsorbed molecule, far too high. The methods' agreement is therefore also counted without it."], "members": [{"member": "Cl", "r²SCAN+rVV10": 0.25, "HSE06-D3(BJ)": 0.23, "rev-vdW-DF2": 0.11, "RPBE": 0.73}, {"member": "H", "r²SCAN+rVV10": 0.25, "HSE06-D3(BJ)": 0.32, "rev-vdW-DF2": 0.33, "RPBE": 0.28}, {"member": "OEt", "r²SCAN+rVV10": 0.45, "HSE06-D3(BJ)": 0.48, "rev-vdW-DF2": 0.35, "RPBE": 0.32}], "agreement": {"margin": 0.03, "all methods but RPBE": {"on_each_member's_sign": {"agree": 3, "disagree": 0}, "on_each_pair's_order": {"agree": 1, "disagree": 0, "too_close_to_tell": 2}}, "all methods": {"on_each_member's_sign": {"agree": 3, "disagree": 0}, "on_each_pair's_order": {"agree": 0, "disagree": 2, "too_close_to_tell": 1}}, "HSE06-D3(BJ) against r²SCAN+rVV10": {"on_each_member's_sign": {"agree": 3, "disagree": 0}, "on_each_pair's_order": {"agree": 2, "disagree": 0, "too_close_to_tell": 1}, "mean_difference": 0.0267, "mean_absolute_difference_as_percent_of_the_mean_size": 12.6, "mean_absolute_difference_in_changes_between_members_as_percent_of_their_mean_size": 45.0}, "rev-vdW-DF2 against r²SCAN+rVV10": {"on_each_member's_sign": {"agree": 3, "disagree": 0}, "on_each_pair's_order": {"agree": 1, "disagree": 0, "too_close_to_tell": 2}, "mean_difference": -0.0533, "mean_absolute_difference_as_percent_of_the_mean_size": 33.7, "mean_absolute_difference_in_changes_between_members_as_percent_of_their_mean_size": 110.0}, "RPBE against r²SCAN+rVV10": {"on_each_member's_sign": {"agree": 3, "disagree": 0}, "on_each_pair's_order": {"agree": 1, "disagree": 1, "too_close_to_tell": 1}, "mean_difference": 0.127, "mean_absolute_difference_as_percent_of_the_mean_size": 67.4, "mean_absolute_difference_in_changes_between_members_as_percent_of_their_mean_size": 305.0}}}, {"quantity": "the saddle's energy from the gas, in eV", "methods_and_checks": ["Plane-wave PAW DFT on slabs in VASP 6.6.1, with no zero-point terms. A learned potential proposed the structures, r²SCAN+rVV10 converged them, and any other method is a single point on those. This sort of step missed our check against measurements. Against 2 measured activation energies of water's and methanol's sticking on Si(001), with zero-point terms added, r²SCAN+rVV10 was off by 0.45 eV on average (123% of their mean size), and too low in each. On the same structures the error was 0.27 eV (74%) in HSE06-D3(BJ), 0.33 eV (92%) in rev-vdW-DF2, 0.15 eV (40%) in RPBE. An apparent activation energy of sticking is only a rough measure of the saddle's energy from the gas. No precursor was checked. These checks, and any counts of repeated searches, are from calculations in our DFT code, another code. On our DFT code's structures for 81 cases, VASP's barriers and energies differed from that code's by a mean 0.016 eV in r²SCAN+rVV10 (1.4% of their mean size), by 0.009 eV or less in HSE06-D3(BJ) and RPBE (under 1%), and by 0.031 eV in rev-vdW-DF2 (3%). In the 38 quickest of 64 cases that were repeated whole, r²SCAN+rVV10's values differed by a median 0.013 eV (1%). But three of those searches ended with another path or site, and had values up to fourfold, or 1.5 eV, apart. RPBE has no dispersion term, so can put a state that dispersion binds, as it does a large adsorbed molecule, far too high. The methods' agreement is therefore also counted without it."], "members": [{"member": "Cl", "r²SCAN+rVV10": -0.19, "HSE06-D3(BJ)": -0.4, "rev-vdW-DF2": -0.36, "RPBE": 0.73}, {"member": "H", "r²SCAN+rVV10": -0.19, "HSE06-D3(BJ)": -0.24, "rev-vdW-DF2": -0.1, "RPBE": 0.28}, {"member": "OEt", "r²SCAN+rVV10": -1.23, "HSE06-D3(BJ)": -1.34, "rev-vdW-DF2": -1.23, "RPBE": 0.32}], "agreement": {"margin": 0.03, "all methods but RPBE": {"on_each_member's_sign": {"agree": 3, "disagree": 0}, "on_each_pair's_order": {"agree": 2, "disagree": 0, "too_close_to_tell": 1}}, "all methods": {"on_each_member's_sign": {"agree": 0, "disagree": 3}, "on_each_pair's_order": {"agree": 1, "disagree": 2}}, "HSE06-D3(BJ) against r²SCAN+rVV10": {"on_each_member's_sign": {"agree": 3, "disagree": 0}, "on_each_pair's_order": {"agree": 2, "disagree": 0, "too_close_to_tell": 1}, "mean_difference": -0.123, "mean_absolute_difference_as_percent_of_the_mean_size": 23.0, "mean_absolute_difference_in_changes_between_members_as_percent_of_their_mean_size": 15.4}, "rev-vdW-DF2 against r²SCAN+rVV10": {"on_each_member's_sign": {"agree": 3, "disagree": 0}, "on_each_pair's_order": {"agree": 2, "disagree": 0, "too_close_to_tell": 1}, "mean_difference": -0.0267, "mean_absolute_difference_as_percent_of_the_mean_size": 16.1, "mean_absolute_difference_in_changes_between_members_as_percent_of_their_mean_size": 25.0}, "RPBE against r²SCAN+rVV10": {"on_each_member's_sign": {"agree": 0, "disagree": 3}, "on_each_pair's_order": {"agree": 1, "disagree": 1, "too_close_to_tell": 1}, "mean_difference": 0.98, "mean_absolute_difference_as_percent_of_the_mean_size": 182.6, "mean_absolute_difference_in_changes_between_members_as_percent_of_their_mean_size": 103.8}}}, {"quantity": "the adsorption energy, in eV", "methods_and_checks": ["Plane-wave PAW DFT on slabs in VASP 6.6.1, with no zero-point terms. A learned potential proposed the structures, r²SCAN+rVV10 converged them, and any other method is a single point on those. This sort of step missed our check against measurements. Against 2 measured activation energies of water's and methanol's sticking on Si(001), with zero-point terms added, r²SCAN+rVV10 was off by 0.45 eV on average (123% of their mean size), and too low in each. On the same structures the error was 0.27 eV (74%) in HSE06-D3(BJ), 0.33 eV (92%) in rev-vdW-DF2, 0.15 eV (40%) in RPBE. An apparent activation energy of sticking is only a rough measure of the saddle's energy from the gas. No precursor was checked. These checks, and any counts of repeated searches, are from calculations in our DFT code, another code. On our DFT code's structures for 81 cases, VASP's barriers and energies differed from that code's by a mean 0.016 eV in r²SCAN+rVV10 (1.4% of their mean size), by 0.009 eV or less in HSE06-D3(BJ) and RPBE (under 1%), and by 0.031 eV in rev-vdW-DF2 (3%). In the 38 quickest of 64 cases that were repeated whole, r²SCAN+rVV10's values differed by a median 0.013 eV (1%). But three of those searches ended with another path or site, and had values up to fourfold, or 1.5 eV, apart. RPBE has no dispersion term, so can put a state that dispersion binds, as it does a large adsorbed molecule, far too high. The methods' agreement is therefore also counted without it."], "members": [{"member": "Cl", "r²SCAN+rVV10": -0.44, "HSE06-D3(BJ)": -0.62, "rev-vdW-DF2": -0.48, "RPBE": 0.24}, {"member": "H", "r²SCAN+rVV10": -0.44, "HSE06-D3(BJ)": -0.56, "rev-vdW-DF2": -0.43, "RPBE": 0.15}, {"member": "OEt", "r²SCAN+rVV10": -1.68, "HSE06-D3(BJ)": -1.82, "rev-vdW-DF2": -1.58, "RPBE": 0.22}], "agreement": {"margin": 0.03, "all methods but RPBE": {"on_each_member's_sign": {"agree": 3, "disagree": 0}, "on_each_pair's_order": {"agree": 2, "disagree": 0, "too_close_to_tell": 1}}, "all methods": {"on_each_member's_sign": {"agree": 0, "disagree": 3}, "on_each_pair's_order": {"agree": 0, "disagree": 2, "too_close_to_tell": 1}}, "HSE06-D3(BJ) against r²SCAN+rVV10": {"on_each_member's_sign": {"agree": 3, "disagree": 0}, "on_each_pair's_order": {"agree": 2, "disagree": 0, "too_close_to_tell": 1}, "mean_difference": -0.147, "mean_absolute_difference_as_percent_of_the_mean_size": 17.2, "mean_absolute_difference_in_changes_between_members_as_percent_of_their_mean_size": 4.8}, "rev-vdW-DF2 against r²SCAN+rVV10": {"on_each_member's_sign": {"agree": 3, "disagree": 0}, "on_each_pair's_order": {"agree": 2, "disagree": 0, "too_close_to_tell": 1}, "mean_difference": 0.0233, "mean_absolute_difference_as_percent_of_the_mean_size": 5.9, "mean_absolute_difference_in_changes_between_members_as_percent_of_their_mean_size": 11.3}, "RPBE against r²SCAN+rVV10": {"on_each_member's_sign": {"agree": 0, "disagree": 3}, "on_each_pair's_order": {"agree": 0, "disagree": 1, "too_close_to_tell": 2}, "mean_difference": 1.06, "mean_absolute_difference_as_percent_of_the_mean_size": 123.8, "mean_absolute_difference_in_changes_between_members_as_percent_of_their_mean_size": 105.6}}}, {"quantity": "the reaction energy, in eV", "methods_and_checks": ["Plane-wave PAW DFT on slabs in VASP 6.6.1, with no zero-point terms. A learned potential proposed the structures, r²SCAN+rVV10 converged them, and any other method is a single point on those. This sort of step missed our check against measurements. Against 2 measured activation energies of water's and methanol's sticking on Si(001), with zero-point terms added, r²SCAN+rVV10 was off by 0.45 eV on average (123% of their mean size), and too low in each. On the same structures the error was 0.27 eV (74%) in HSE06-D3(BJ), 0.33 eV (92%) in rev-vdW-DF2, 0.15 eV (40%) in RPBE. An apparent activation energy of sticking is only a rough measure of the saddle's energy from the gas. No precursor was checked. These checks, and any counts of repeated searches, are from calculations in our DFT code, another code. On our DFT code's structures for 81 cases, VASP's barriers and energies differed from that code's by a mean 0.016 eV in r²SCAN+rVV10 (1.4% of their mean size), by 0.009 eV or less in HSE06-D3(BJ) and RPBE (under 1%), and by 0.031 eV in rev-vdW-DF2 (3%). In the 38 quickest of 64 cases that were repeated whole, r²SCAN+rVV10's values differed by a median 0.013 eV (1%). But three of those searches ended with another path or site, and had values up to fourfold, or 1.5 eV, apart. RPBE has no dispersion term, so can put a state that dispersion binds, as it does a large adsorbed molecule, far too high. The methods' agreement is therefore also counted without it."], "members": [{"member": "Cl", "r²SCAN+rVV10": -2.61, "HSE06-D3(BJ)": -2.82, "rev-vdW-DF2": -2.5, "RPBE": -1.61}, {"member": "H", "r²SCAN+rVV10": -2.3, "HSE06-D3(BJ)": -2.34, "rev-vdW-DF2": -2.08, "RPBE": -1.7}, {"member": "OEt", "r²SCAN+rVV10": -2.82, "HSE06-D3(BJ)": -2.94, "rev-vdW-DF2": -2.67, "RPBE": -0.74}], "agreement": {"margin": 0.03, "all methods but RPBE": {"on_each_member's_sign": {"agree": 3, "disagree": 0}, "on_each_pair's_order": {"agree": 3, "disagree": 0}}, "all methods": {"on_each_member's_sign": {"agree": 3, "disagree": 0}, "on_each_pair's_order": {"agree": 0, "disagree": 3}}, "HSE06-D3(BJ) against r²SCAN+rVV10": {"on_each_member's_sign": {"agree": 3, "disagree": 0}, "on_each_pair's_order": {"agree": 3, "disagree": 0}, "mean_difference": -0.123, "mean_absolute_difference_as_percent_of_the_mean_size": 4.8, "mean_absolute_difference_in_changes_between_members_as_percent_of_their_mean_size": 32.7}, "rev-vdW-DF2 against r²SCAN+rVV10": {"on_each_member's_sign": {"agree": 3, "disagree": 0}, "on_each_pair's_order": {"agree": 3, "disagree": 0}, "mean_difference": 0.16, "mean_absolute_difference_as_percent_of_the_mean_size": 6.2, "mean_absolute_difference_in_changes_between_members_as_percent_of_their_mean_size": 21.2}, "RPBE against r²SCAN+rVV10": {"on_each_member's_sign": {"agree": 3, "disagree": 0}, "on_each_pair's_order": {"agree": 0, "disagree": 3}, "mean_difference": 1.23, "mean_absolute_difference_as_percent_of_the_mean_size": 47.6, "mean_absolute_difference_in_changes_between_members_as_percent_of_their_mean_size": 284.6}}}]}